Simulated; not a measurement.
{"formula": "Sr6MnIn(BO3)6", "space_group": "P-1", "property": "relaxed structure and formation energy", "method": {"name": "r²SCAN+U (U = 1.7 eV on Mn)", "program": "dft", "known_error": "On oxides and halides with a U in our tests, it missed measured formation enthalpies by 0.03 eV per atom and volumes by 1% on average. Its competing phases and elements may have used any of our builds. Put on one zero, their energies agreed within 0.13 meV per atom in nine of ten, but about one magnetic run in fifty ended in another state."}, "notes": ["A learned potential took the relaxation's first steps, and DFT finished it. No distortion of lower symmetry was looked for, except any that an order of spins or orbitals brings, so the crystal may be unstable against one.", "The hull is built from a list of measured and predicted phases of these elements, in the same method. Most of those were relaxed by a learned potential and then loosely by DFT, which in a few left the potential's cell as it was.", "The energies of the metals with a U, and of O₂, F₂ and Cl₂, each have a shift that is fitted to measured formation enthalpies.", "A label such as Sr1 counts that element's sites, in the structure's order.", "Our list of phases has no other structure of this formula, so none was compared.", "In our tests on oxides, the gap in r²SCAN with a U missed measured ones by 0.5 eV on average, and was about as often too wide as too narrow.", "r²SCAN+U can choose the wrong magnetic order, or give one to a crystal that really has none.", "With a U, an order of the d orbitals can distort a crystal far more than it really does."], "caution": "Some of these results are doubtful; see the notes after them.", "values": {"formation_energy_eV_per_atom": -2.953, "energy_above_hull_meV_per_atom": 0, "band_gap_eV": 1.46, "gap_is_direct": true, "least_direct_gap_eV": 1.46, "density_g_per_cm3": 4.51, "volume_Å3_per_atom": 12.06, "magnetic_order": "ferromagnetic", "kind_of_order_is_decided_in_this_method": false, "net_moment_μB_per_formula_unit": 4.0, "dimensions_of_bonding": 3, "is_polar": false, "nearest_neighbours_Å": {"B–O": 1.36, "Mn–O": 1.95, "In–O": 2.17, "Sr–O": 2.51}, "neighbours": {"Sr1, Sr2 and Sr3": "9 O at 2.51 to 2.86 Å [more O from 3.44 Å]", "Mn": "6 O (4 at 1.95 and 2 at 2.18 Å) [MnO₆ octahedron, uneven bonds, angles 83 to 97°]", "In": "6 O (2 at 2.17, 2 at 2.18 and 2 at 2.20 Å) [InO₆ octahedron, angles 85 to 95°]", "B1, B2 and B3": "3 O at 1.36 to 1.40 Å", "O1": "1 B at 1.37 Å, 1 Mn at 2.18 Å (B–O–Mn 131°) and 3 Sr (2 at 2.64 and 1 at 2.73 Å)", "O2, O6 and O8": "1 B at 1.36 to 1.37 Å and 4 Sr at 2.51 to 2.86 Å", "O3 and O5": "1 B at 1.40 Å, 1 Mn at 1.95 Å (B–O–Mn 135 to 137°) and 3 Sr at 2.64 to 2.82 Å", "O4, O7 and O9": "1 B at 1.38 to 1.40 Å, 1 In at 2.17 to 2.20 Å (B–O–In 111 to 112°) and 2 Sr at 2.53 to 2.71 Å"}, "shortest_distances_of_other_pairs_Å": {"Sr–B": 2.87, "Sr–Mn": 3.36, "Sr–Sr": 3.81, "Sr–In": 3.97}, "lowest_mixture_of_other_formulas": [{"formula": "Sr3In(BO3)3", "space_group": "R-3", "share_of_atoms": 0.5, "formation_energy_eV_per_atom": -2.946, "structure_is_by_analogy": true}, {"formula": "SrMnO(BO3)", "space_group": "Pnma", "share_of_atoms": 0.219, "formation_energy_eV_per_atom": -2.745, "structure_is_from": "OQMD"}, {"formula": "Sr3(BO3)2", "space_group": "R-3c", "share_of_atoms": 0.172, "formation_energy_eV_per_atom": -3.178, "structure_is_from": "the Materials Project"}, {"formula": "SrB2O4", "space_group": "P2_1/c", "share_of_atoms": 0.109, "formation_energy_eV_per_atom": -3.008, "structure_is_by_analogy": true}], "energy_above_that_mixture_meV_per_atom": -4}, "structure": {"cell": {"a": 7.573, "b": 7.585, "c": 7.714, "alpha": 104.63, "beta": 105.54, "gamma": 105.32}, "sites": [["Sr", "2i", 0.153, 0.6695, 0.7624], ["Sr", "2i", 0.2328, 0.8482, 0.337], ["Sr", "2i", 0.3344, 0.2384, 0.8448], ["Mn", "1a", 0, 0, 0], ["In", "1h", 0.5, 0.5, 0.5], ["B", "2i", 0.1266, 0.2057, 0.4603], ["B", "2i", 0.2075, 0.4508, 0.1286], ["B", "2i", 0.449, 0.1309, 0.2064], ["O", "2i", 0.0034, 0.9372, 0.7089], ["O", "2i", 0.0625, 0.3142, 0.5825], ["O", "2i", 0.0713, 0.2679, 0.0044], ["O", "2i", 0.2275, 0.5081, 0.3205], ["O", "2i", 0.268, 0.0029, 0.0684], ["O", "2i", 0.2998, 0.5743, 0.0537], ["O", "2i", 0.3255, 0.2291, 0.5123], ["O", "2i", 0.4282, 0.9436, 0.6982], ["O", "2i", 0.4933, 0.6734, 0.7718]], "relaxed_in": "r²SCAN+U (U = 1.7 eV on Mn)", "before_relaxation": {"source": "a calculated one from the Materials Cloud three-dimensional crystals database, as copied in the data set Massive Atomic Diversity", "space_group": "R-3", "cell": {"a": 12.001, "c": 9.092}, "sites": [["Sr", "18f", 0.0411, 0.472, 0.805], ["Mn", "3a", 0, 0, 0], ["In", "3b", 0, 0, 0.5], ["B", "18f", 0.0566, 0.1902, 0.7369], ["O", "18f", 0.0085, 0.2646, 0.6854], ["O", "18f", 0.027, 0.872, 0.6468], ["O", "18f", 0.047, 0.1604, 0.8859]]}}, "notes_on_the_results": {"notes": ["Another state ties with parallel spins, which are shown by convention.", "The crystal's relaxation began in space group R-3 with 32 atoms in the primitive cell, and didn't keep that symmetry.", "Through its 9 O, each Sr shares faces with 2 Sr and 1 Mn, edges with 5 Sr and 3 B, and corners with 4 Sr, 2 In and 3 B. Through its 6 O, Mn shares faces with 6 Sr, and corners with 6 B. Through its 6 O, In shares corners with 12 Sr and 6 B. Through its 3 O, each B shares edges with 3 Sr, and corners with 3 Sr, 1 Mn and 1 In.", "The formation energy is relative to fcc Sr (ferromagnetic in r²SCAN, unlike the real metal; the moments lower that metal by about 8 meV per Sr atom), Mn's fitted energy, tetragonal In, α-rhombohedral B and O₂'s fitted energy.", "The SrB₂O₄ in the mixture lies 7 meV per atom below a measured form, which is in space group Pbcn (COD 2004652).", "The magnetic order is undecided, since the lowest states are too close to rank with confidence. The spins lie 7.6 Å or more apart and hardly couple, so they would be paramagnetic at all but the lowest temperatures.", "The gap depends on the order: in r²SCAN+U and on the same k-points, another state, with opposed spins and no net moment, has a gap that is 0.07 eV wider.", "Occupations of the d shells' natural orbitals, out of 1 for each spin, with U = 1.7 eV on Mn: Mn, majority 1.00 × 3, 0.99, 0.44 and minority 0.23, 0.15, 0.08, 0.07, 0.05.", "The electrons with a U may settle in several states, and this is the lowest that a search found in this cell. The orbitals with a U have less symmetry than the starting structure, and the atoms were free to follow.", "The band gap is direct, at the zone-boundary point k = (0, 0, 0.5). Both edges of the gap belong to the majority spin. Here k is in the reciprocal axes of the conventional cell."]}, "run_times": {"relaxation_and_ground_state": ["The learned potential PET-OMat, first guess at the structure, which DFT may not use (32 atoms): 11 s on 4 vCPUs (Intel Xeon).", "r²SCAN+U single point (32 atoms, 3×3×3 k-mesh, spin-polarised): 15 s on 16 vCPUs (AMD EPYC).", "r²SCAN+U search for the lowest filling of the orbitals, 3 runs (32 atoms, spin-polarised, light settings): from 19 s (8 k-points) to 2.5 min (2×2×2 k-mesh) on 4 vCPUs (AMD EPYC), summing to 3.2 min.", "r²SCAN+U single point, 24 runs (spin-polarised): from 6 s (32 atoms, 18 k-points, light settings) to 26 s (64 atoms, 24 k-points, light settings) on 16 vCPUs, summing to 6.1 min.", "r²SCAN+U relaxation, 6 runs (spin-polarised): from 41 s (32 atoms, 120 k-points, 2 steps) to 98 s (32 atoms, 4×4×4 k-mesh, 12 steps) on 16 vCPUs (AMD EPYC), summing to 5.9 min.", "r²SCAN+U single point with band energies, 3 runs (32 atoms, 120 k-points, spin-polarised): from 43 s (bands at 38 k-points) to 56 s (bands at 124 k-points) on 16 vCPUs (AMD EPYC), summing to 2.5 min.", "Together these used 4.2 vCPU-hours."]}}